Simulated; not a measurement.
{"formula": "YRhIrGe2", "space_group": "I-4m2", "property": "orbital make-up of the electronic states", "method": {"name": "r²SCAN, with Löwdin's projections of the states", "program": "our DFT code", "known_error": "In our tests on 61 crystals, our DFT code and VASP agreed within 0.05 eV on a centre and 1 point on a share nine times in ten, but another choice of orbitals often changes a share by 10 to 60% of itself, and typically moves a centre by 0.1 eV, or by 0.3 for an early metal's d and 0.7 for a metal's p."}, "notes": ["Our DFT code projects the states on free atoms' orbitals, made orthogonal by Löwdin's method, and our own script averages over energy, so counts and shares are approximate.", "A shell's centre is the mean energy of the middle 80% of its filled states, over all its element's atoms, and its marks are the means around their 10% and 90% points. Its count includes its share of the bonds, so a formally empty shell has one too.", "Energies are from the Fermi level, and states are counted down to −12 eV, or −17 for Y 4d, Ge 4s and Ge 4p. A shell may have gaps between its marks, so its centre is a mean and needn't be a level. Weight in a distant band can pull a mark far out, and the centre too.", "Densities of states are of both spins, and are converged to about 5%, except beside narrow peaks and in dips. Those at the Fermi level are averaged over about 0.1 eV, so beside a steep edge they take in its tail.", "The rest of the states lies in shells that aren't named, such as most elements' outer s, or in no orbital, as between the atoms. Most metals' empty p shells aren't projected on, so their neighbours' counts and shares take in part of that weight.", "The d shell of Y is wide enough to take in part of the neighbours' states, so its weight in the filled states and at the Fermi level can be too high.", "These states are calculated without spin–orbit coupling, which would split Ir 5d."], "values": {"filled_shells": {"Y 4d": {"electrons_per_atom": 2.0, "centre_eV": -2.98, "lower_mark_eV": -8.4, "upper_mark_eV": -0.4}, "Rh 4d": {"electrons_per_atom": 8.4, "centre_eV": -3.24, "lower_mark_eV": -5.5, "upper_mark_eV": -1.5}, "Ir 5d": {"electrons_per_atom": 8.1, "centre_eV": -3.47, "lower_mark_eV": -5.8, "upper_mark_eV": -1.5}, "Ge 4s": {"electrons_per_atom": 1.3, "centre_eV": -10.0, "lower_mark_eV": -11.5, "upper_mark_eV": -4.8}, "Ge 4p": {"electrons_per_atom": 2.9, "centre_eV": -4.35, "lower_mark_eV": -7.1, "upper_mark_eV": -1.5}}, "states_at_the_fermi_level_per_eV_per_atom": 0.39, "mean_states_per_eV_per_atom_in_ranges_from_the_fermi_level": {"−1.5 to 0 eV": 0.42, "−0.3 to 0 eV": 0.32, "0 to 0.3 eV": 0.36, "0 to 1.5 eV": 0.51}, "shares_at_the_fermi_level_percent": {"Y 4d": 31, "Ge 4p": 21, "Ir 5d": 19, "Rh 4d": 19, "Ge 4s": 2, "the rest": 8}, "states_at_the_fermi_level_per_eV_per_atom_of_its_element": {"Y 4d": 0.61, "Rh 4d": 0.36, "Ir 5d": 0.37, "Ge 4s": 0.024, "Ge 4p": 0.2}}, "structure": {"cell": {"a": 4.12, "c": 10.286}, "sites": [["Y", "2a", 0, 0, 0], ["Rh", "2c", 0, 0.5, 0.25], ["Ir", "2d", 0, 0.5, 0.75], ["Ge", "4e", 0, 0, 0.3783]], "relaxed_in": "r²SCAN", "starting_structure": "a calculated one from the Alexandria database"}, "ground_state": {"method": "r²SCAN", "program": "our DFT code", "energy_above_hull_meV_per_atom": 3, "magnetic_order": "none"}, "notes_on_the_results": {"notes": ["Within 1.5 eV of the Fermi level the density of states, per eV and atom and averaged over about 0.1 eV, is highest (0.75) at −1.40 eV. Within 1.5 eV of the Fermi level it is lowest (0.31) at −0.25 eV."]}, "run_times": {"this_property": ["Our DFT code, r²SCAN single point with density of states (5 atoms, 9×9×9 k-mesh, 17×17×17 k-mesh for the density of states): 46 s on 4 vCPUs (AMD EPYC)."]}}